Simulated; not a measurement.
{"formula": "Li2HfSe2S", "space_group": "Immm", "property": "refractive index and optical absorption", "method": {"name": "r²SCAN by independent particles, moved to HSE06's gap, without excitons, local fields, phonons or spin–orbit coupling", "program": "dft", "known_error": "In our tests on 54 crystals with direct gaps over 1.2 eV, it missed the refractive index measured below the gap by 3% on average, while Abbe numbers were about a quarter too high, and absorption near the edge was often only half the measured."}, "notes": ["The onsets share the error of HSE06's gap. In our tests on 150 semiconductors to which it gave 1 to 4 eV, HSE06 missed the measured gap by 0.3 eV on average, and was up to about 1 eV too narrow in ionic ones.", "Coordinates of k are in the reciprocal axes of the conventional cell.", "The remaining notes are on the crystal's structure and ground state.", "The gap in r²SCAN is typically 20 to 30% too narrow, by our tests.", "With spin–orbit coupling a gap in r²SCAN is usually too narrow, so it needn't be nearer the real one than the gap without."], "caution": "Some of these results are doubtful; see the notes after them.", "structure": {"cell": {"a": 3.795, "b": 5.167, "c": 11.915}, "sites": [["Li", "4i", 0, 0, 0.3557], ["Hf", "2a", 0, 0, 0], ["Se", "4j", 0.5, 0, 0.1573], ["S", "2d", 0.5, 0, 0.5]], "relaxed_in": "r²SCAN", "starting_structure": "a calculated one, made by putting other elements into a structure from the Materials Project or the Crystallography Open Database and relaxing it with the learned potential PET-OMat"}, "values": {"refractive_index_at_long_wavelengths": 2.72, "electronic_permittivity": 7.4, "refractive_index_at_589_nm": 3.27, "refractive_index_at_589_nm_by_polarisation": {"along a": 3.99, "along b": 2.98, "along c": 2.85}, "birefringence_at_long_wavelengths": 0.346, "birefringence_at_589_nm": 1.137, "abbe_number": null, "onset_of_direct_absorption_at_1_per_μm_eV": 1.98, "onset_above_band_gap_eV": 0.38, "onset_of_direct_absorption_at_10_per_μm_eV": 2.33, "direct_absorption_at_589_nm_per_μm": 7.2, "efficiency_of_an_ideal_solar_cell_0.5_μm_thick_by_direct_absorption_percent": 17.8}, "ground_state": {"method": "r²SCAN", "program": "dft", "energy_above_hull_meV_per_atom": 32, "magnetic_order": "none"}, "notes_on_the_results": {"notes": ["Every transition is moved up by 0.41 eV, which makes the least direct gap 1.97 eV, as in HSE06. The band gap in HSE06 is 1.60 eV, and without phonons nothing is absorbed between the two.", "The transition across r²SCAN's least direct gap, at the zone-boundary point k = (0, 0, 1), is allowed: its Kane energy 2|p|²/m is 1.97 eV, as a mean over polarisations (5.9 along a, 0.00 along b and 0.00 along c).", "Some polarisation reaches 1 per μm at 1.97 eV, and at 2.51 eV all of them do, a spread of 0.54 eV. By axis, it is first reached at 1.97 eV along a, 2.51 eV along b and 2.22 eV along c.", "Up to 9 eV, the mean ε₂, smoothed by 0.1 eV, has peaks of 4.4 at 2.5 eV, 9.1 at 4.1 eV, 7.4 at 6.1 eV and 8.2 at 7.4 eV.", "Light of 589 nm lies above the direct gap, so the index there is the real part of a complex one, which we haven't tested and which can change fast with the wavelength. The mean index rises by 0.1587 from 656 to 486 nm, for an Abbe number of 14.3, which doesn't count, since the crystal absorbs at or near those wavelengths.", "The mean indices, the absorption, its onsets and the efficiency are from n and k averaged over the three principal polarisations, whose permittivities are the eigenvalues of the complex tensor. The electronic permittivity is the mean of those eigenvalues in the static limit, and so needn't be the mean index squared. At 589 nm the three polarisations have indices of 2.85, 2.98 and 3.99, and coefficients 4πk/λ of 0.15, 0.02 and 21 per μm. Where the polarisations differ much, a real film or powder can be far from their mean, depending on its grains' size and orientation.", "Sunlight (AM1.5G) offers 25.4 mA/cm² above the band gap of 1.60 eV, of which a film 500 nm thick on a mirror, with no reflection at its front, absorbs 15.0 by direct transitions. With only the radiative loss of a perfect absorber with that gap, a film's efficiency would be 17.8%. With so indirect a gap a real film also absorbs with a phonon's help, as silicon does, and could be far more efficient.", "Spin–orbit coupling, which is left out, narrows the band gap by 0.10 eV, but hardly changes the least direct one.", "The remaining notes are on the crystal's structure and ground state.", "The crystal's relaxation began in space group C2/m with 6 atoms in the primitive cell, and ended within 0.03 Å of the higher symmetry of space group Immm."]}, "run_times": {"this_property": ["HSE06 single point with band energies (6 atoms, 147 k-points, bands at 8 k-points): 11 s on 16 vCPUs (AMD EPYC 9R45).", "r²SCAN single point with independent-particle optics (6 atoms, 144 k-points, 72-point k-mesh for the optics, 64 bands, k·p interpolation between the k-points): 43 s on 4 vCPUs (Intel Xeon).", "r²SCAN single point with independent-particle optics (6 atoms, 144 k-points, 1 k-point for the optics, 16 empty bands): 19 s on 4 vCPUs (Intel Xeon).", "Together these used 7.1 vCPU-minutes."]}}